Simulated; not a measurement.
{"formula": "FeP4", "space_group": "P2_1/c", "property": "the band gap in the modified Becke–Johnson potential, a semilocal stand-in for a hybrid", "method": {"name": "the mBJ potential, starting from the crystal as relaxed in r²SCAN", "program": "VASP 6.6.1", "run_in": "mBJ", "in_general": "Tran and Blaha's potential (2009) is made for gaps. It is self-consistent on the ground state's structure and magnetic order, without spin–orbit coupling. In our tests against measured gaps, it erred by 0.2 eV without bias for 29 common s–p semiconductors, where r²SCAN was 0.55 too low. mBJ averaged 0.7 too low for wide-gap insulators, 0.4 for empty d shells and 1.3 for copper(I). Open d shells can be far off. VASP gives the potential and its levels, and our own scripts find the band edges.", "caveats": ["The authors of mBJ fitted its two parameters to the measured band gaps of 23 solids, and this crystal may have been among them."]}, "values": {"band_gap_in_mBJ_in_eV": 1.48, "excess_of_the_least_direct_gap_over_the_band_gap_in_mBJ_in_eV": 0.02}, "structure": {"cell": {"a": 4.615, "b": 13.641, "c": 6.997, "beta": 101.57}, "sites": [["Fe", "2a", 0, 0, 0], ["Fe", "4e", 0.1426, 0.1695, 0.3812], ["P", "4e", 0.0725, 0.7249, 0.8644], ["P", "4e", 0.1961, 0.5535, 0.2506], ["P", "4e", 0.2636, 0.6129, 0.6953], ["P", "4e", 0.3455, 0.1072, 0.1465], ["P", "4e", 0.3686, 0.056, 0.5706], ["P", "4e", 0.4927, 0.2195, 0.9686]], "relaxed_in": "r²SCAN", "starting_structure": "a calculated one from the Materials Project"}, "notes_on_the_results": {"notes": ["Band gap in mBJ, by VASP, on the structure that r²SCAN gave: 1.48 eV, indirect, from a point near k = (0.21, 0, −0.4) to a point near k = (0.21, 0, −0.29). At their nearest, the two edges' k-points lie 0.11 Å⁻¹ apart. The least direct gap is 1.51 eV, at a point near k = (0.23, 0, −0.34). Here k is in the reciprocal axes of the conventional cell.", "The potential's strength c, which follows from the cell's mean of |∇ρ|/ρ, is 1.16. Becke and Johnson's own potential has c = 1.", "Band gap in r²SCAN itself, by our DFT code in the ground state: 1.23 eV, indirect, from a point near k = (0.18, 0, −0.43) to a point near k = (0.22, 0, −0.28)."]}, "run_times": {"this_calculation": ["VASP, mBJ ground state and band-edge search (30 atoms, 20 k-points): 51 min on 16 vCPUs (AMD EPYC)."]}}